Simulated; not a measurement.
{"formula": "V4Al3", "space_group": "I4/mmm", "property": "phonon-limited electrical resistivity", "method": {"name": "Harmonic phonons and their coupling to the electrons by linear response in r²SCAN, without spin–orbit coupling, and then the Boltzmann equation, whose result our own script scales to the converged plasma energy", "program": "dft", "known_error": "In our tests it gave 0.35 to 1.6 times the measured resistivities of 37 compounds, and typically 0.85 times."}, "notes": ["The mesh of phonons stands for a supercell 15 Å wide. The electrons' smearing of 0.4 eV, with which the phonons were calculated, can hide a weak charge-density wave. For the sums over the Fermi surface, the phonons and their coupling were interpolated onto a much denser mesh.", "The resistivity that is given without an axis is the inverse of the conductivity's mean over directions, the mean free path is a mean too, and the plasma energy a root mean square.", "In our tests on 20 superconductors, λ in r²SCAN was typically 1.5 times the value inferred from experiment."], "caution": "Some of these results are doubtful; see the notes after them.", "structure": {"cell": {"a": 3.131, "c": 20.259}, "sites": [["V", "4e", 0, 0, 0.1346], ["V", "4e", 0, 0, 0.4208], ["Al", "2a", 0, 0, 0], ["Al", "4e", 0, 0, 0.2889]], "relaxed_in": "r²SCAN", "starting_structure": "a calculated one from the Alexandria database"}, "values": {"resistivity_300K_microohm_cm": 20, "resistivity_by_axis_300K_microohm_cm": {"a": 14, "c": 92}, "resistivity_rise_300K_percent_per_K": 0.4, "resistivity_77K_microohm_cm": 1.7, "resistivity_of_8nm_wire_along_best_of_three_axes_300K_microohm_cm": 22, "current_weighted_mean_free_path_300K_nm": 7.3, "drude_lifetime_300K_fs": 16, "electronic_thermal_conductivity_by_wiedemann_franz_300K_W_per_m_K": 37, "plasma_energy_eV": 4.0, "plasma_energy_by_axis_eV": {"a": 4.7, "c": 1.9}, "root_mean_square_fermi_speed_1e6_m_per_s": 0.41, "states_of_both_spins_at_fermi_level_per_eV_per_atom": 0.51, "electron_phonon_coupling_lambda": 0.3, "transport_electron_phonon_coupling": 0.3, "phonon_energy_below_which_half_of_the_transport_coupling_lies_meV": 29, "phonon_energy_below_which_half_of_the_resistivity_at_77K_lies_meV": 22}, "ground_state": {"method": "r²SCAN", "program": "dft", "energy_above_hull_meV_per_atom": 93, "magnetic_order": "none"}, "notes_on_the_results": {"notes": ["In μΩ cm, the resistivity is 1207 times the transport coupling, λ_tr, over the square of the plasma energy in eV, times 0.90 for how fully 300 K excites the phonons, and times 0.94 for the rest: the current favours the states that scatter least, and the bands change within kT of the Fermi level. The rise with temperature and the value at 77 K are by Ziman's formula, which at 77 K lay 10 to 80% above the full Boltzmann equation in our tests.", "The wire is a square one along a, the best of three directions at right angles, whose walls scatter every electron diffusely. Wires in other directions may differ: in our two tests on cubic metals, they gave up to 7% more in NiAl, and about twice as much in ReO₃.", "The mean free path isn't scaled to the converged plasma energy, and its convergence with the mesh for the Fermi surface wasn't checked. With an eighth of the points on the mesh for the Fermi surface, the resistivity comes out within 1%, and the wire's differs by under 1%. The full mesh's density of states is within 3% of the converged one. The phonons' own mesh wasn't refined. The phonons were calculated directly at none of the wavevectors that would double the primitive cell, so an instability there could be missed."]}, "run_times": {"this_property": ["r²SCAN single point, 2 runs (7 atoms): 5 s (100 k-points) and 13 s (1,024 k-points) on 4 vCPUs (Intel Xeon).", "r²SCAN relaxation (7 atoms, 400 k-points, 4 steps): 16 s on 4 vCPUs (Intel Xeon).", "r²SCAN DFPT electron–phonon coupling with its ground state, Boltzmann resistivity and Eliashberg equations (7 atoms, 200 k-points, 25-point q-mesh, 5,400-point fine k- and q-mesh): 44 min on 16 vCPUs (Intel Xeon).", "Together these used 12 vCPU-hours."]}}